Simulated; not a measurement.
{"formula": "EuZrF7", "space_group": "P2_1", "property": "refractive index and optical absorption", "method": {"name": "r²SCAN by independent particles, moved to HSE06's gap, without excitons, local fields, phonons or spin–orbit coupling", "program": "dft", "known_error": "We have no test on magnets, and in our tests on 54 other crystals with direct gaps over 1.2 eV, it missed the refractive index measured below the gap by 3% on average."}, "notes": ["Spin–orbit coupling, which is left out, splits a partly filled f shell, and may change the gap and this spectrum markedly.", "The onsets share the error of HSE06's gap. We have no test on trivalent europium, whose empty 4f level may set the gap, and in our tests on three chalcogenides of divalent europium, whose gaps start from 4f levels, HSE06 was 1 to 1.5 eV narrower than the measured gap.", "The remaining notes are on the crystal's structure and ground state.", "r²SCAN puts Eu's filled 4f levels too high, which narrows the gap of a compound of divalent Eu or closes it, and its volume can be 5% too small. It also binds trivalent Eu too weakly, by about 0.6 eV for each Eu atom beyond its usual error, in our test against measurement.", "Beside the open 4f shell of trivalent Ce, Eu or Yb, the gap in r²SCAN usually opens at the 4f levels, and was 4 to 8 times too narrow in our tests on five oxides.", "r²SCAN can choose the wrong magnetic order, or give one to a crystal that really has none."], "caution": "Some of these results are doubtful; see the notes after them.", "structure": {"cell": {"a": 6.172, "b": 5.791, "c": 8.317, "beta": 102.74}, "sites": [["Eu", "2a", 0.1531, 0, 0.1876], ["Zr", "2a", 0.3149, 0.9902, 0.7257], ["F", "2a", 0.0477, 0.3112, 0.0268], ["F", "2a", 0.0695, 0.2235, 0.7137], ["F", "2a", 0.1043, 0.7191, 0.7078], ["F", "2a", 0.2638, 0.0006, 0.4788], ["F", "2a", 0.3598, 0.9866, 0.9724], ["F", "2a", 0.4461, 0.2511, 0.2659], ["F", "2a", 0.4384, 0.7259, 0.2564]], "relaxed_in": "r²SCAN", "starting_structure": "a calculated one from the Materials Project"}, "values": {"refractive_index_at_long_wavelengths": 1.44, "electronic_permittivity": 2.06, "refractive_index_at_589_nm": 1.44, "refractive_index_at_589_nm_by_polarisation": {"at 11° from a": 1.43, "along b": 1.44, "at 24° from c": 1.45}, "birefringence_at_long_wavelengths": 0.016, "birefringence_at_589_nm": 0.018, "abbe_number": 98, "onset_of_direct_absorption_at_1_per_μm_eV": 5.12, "onset_above_band_gap_eV": 0.01, "onset_of_direct_absorption_at_10_per_μm_eV": 11.1, "direct_absorption_at_589_nm_per_μm": 0, "efficiency_of_an_ideal_solar_cell_0.5_μm_thick_by_direct_absorption_percent": 0.0}, "ground_state": {"method": "r²SCAN", "program": "dft", "energy_above_hull_meV_per_atom": 23, "magnetic_order": "ferromagnetic", "kind_of_order_is_decided_in_this_method": false}, "notes_on_the_results": {"notes": ["Every transition is moved up by 4.22 eV, which makes the least direct gap 5.12 eV, as in HSE06. That is also its band gap, to within 0.02 eV.", "The transition across r²SCAN's least direct gap, at Γ, is forbidden or nearly so: its Kane energy 2|p|²/m is under 0.01 eV. No transition at that point up to 3.0 eV higher has a mean Kane energy of 1 eV.", "Some polarisation reaches 1 per μm at 5.12 eV, and at 5.22 eV all of them do, a spread of 0.10 eV. The first polarisation lies along b and the last at 23° from a, 90° apart.", "Up to 12 eV, the mean ε₂, smoothed by 0.1 eV, has peaks of 0.14 at 7.3 eV, 0.18 at 10.5 eV and 0.35 at 11.2 eV.", "The shift exceeds the gap that it corrects, so the strength of the absorption near the edge is uncertain. Where that absorption is strong, the index is uncertain too, even at long wavelengths. In a magnet one shift for all transitions is crude, and those within an ion's own shell, which colour many such crystals, are missing. r²SCAN misplaces the f levels of Eu, so the transitions from or to them are unreliable.", "The remaining notes are on the crystal's structure and ground state.", "Another structure of this formula, one built by analogy in space group P2_1/c, lies 6 meV per atom below the crystal.", "Its Eu has a moment of about 6 μB, which marks it as trivalent, or nearly so. The real trivalent ion has no moment in its ground state, since its orbital moment, which is left out here, cancels its spin. r²SCAN also puts its one empty majority-spin 4f level at or just above the Fermi level, which closes any real gap or makes it far too narrow.", "The magnetic order is undecided, since the lowest states are too close to rank with confidence."]}, "run_times": {"this_property": ["HSE06 single point with band energies (18 atoms, 24 k-points, bands at 5 k-points, spin-polarised): 72 s on 16 vCPUs (Intel Xeon).", "r²SCAN single point with independent-particle optics (18 atoms, 144 k-points, 178 bands, k·p interpolation between the k-points, spin-polarised): 2.2 min on 16 vCPUs (Intel Xeon).", "r²SCAN single point with independent-particle optics (18 atoms, 144 k-points, 1 k-point for the optics, 59 empty bands, spin-polarised): 5.1 min on 16 vCPUs (Intel Xeon).", "Together these used 2.3 vCPU-hours."]}}